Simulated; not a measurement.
{"formula": "Li2ZnSnSe4", "space_group": "Pc", "property": "the gap and the moments in a hybrid functional", "method": {"name": "a hybrid functional, starting from the crystal as relaxed in r²SCAN", "program": "dft", "settings": {"hybrid": "B3LYP"}, "run_in": "B3LYP", "as_run": ["The DFT code calculated the crystal as relaxed in r²SCAN, with no atom moved, in B3LYP, which has 20% exact exchange at every range, with parameters fitted to molecules."], "in_general": "Bands and any moments are made self-consistent in the hybrid from the ground state's magnetic order, with atoms held and without spin–orbit coupling. The less a crystal screens, the more exact exchange it needs. In our tests against 125 nonmagnetic solids' measured gaps, HSE06 was mostly nearer where PBE0 gave under 5 eV, which averaged 0.5 too wide. PBE0 was nearer above. Beyond 6.5 eV both fell short. The DFT code gives the levels and the moments, and our own scripts find the band edges among them."}, "notes": ["The DFT code calculated the crystal as relaxed in r²SCAN, with no atom moved, in B3LYP, which has 20% exact exchange at every range, with parameters fitted to molecules."], "structure": {"cell": {"a": 6.732, "b": 7.068, "c": 10.738, "beta": 128.78}, "sites": [["Li", "2a", 0, 0.1598, 0], ["Li", "2a", 0.2534, 0.335, 0.755], ["Zn", "2a", 0.7475, 0.3249, 0.2509], ["Sn", "2a", 0.4995, 0.1729, 0.5028], ["Se", "2a", 0.1166, 0.1822, 0.4982], ["Se", "2a", 0.382, 0.3277, 0.2515], ["Se", "2a", 0.6275, 0.1673, 0.0086], ["Se", "2a", 0.8689, 0.3455, 0.7507]], "relaxed_in": "r²SCAN", "starting_structure": "a measured one from the Crystallography Open Database"}, "values": {"band_gap_by_B3LYP_in_eV": 2.86}, "notes_on_the_results": {"notes": ["Band gap (B3LYP): 2.86 eV, direct, at Γ. r²SCAN's own gap is 2.07 eV, and direct."]}, "run_times": {"this_calculation": ["B3LYP single point with band energies (16 atoms, 36 k-points, bands at 7 k-points): 75 s on 16 vCPUs (AMD EPYC)."]}}